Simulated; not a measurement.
{"formula": "Rb5OBrCl2", "space_group": "Immm", "property": "effective masses", "method": {"name": "r²SCAN+rVV10 without spin–orbit coupling or phonons, as the bare bands' conductivity masses, averaged over each edge's carriers at 300 K", "program": "The DFT code and BoltzTraP2 26.3.1"}, "notes": ["A carrier's mass is the harmonic mean over directions.", "The distance to the next band is the least at one k-point, among the states within 0.1 eV of the edge.", "Values are capped at 50 mₑ. A heavier mass is only rough, and the interpolation's noise can make it far too light."], "caution": "Some of these results are doubtful; see the notes after them.", "structure": {"cell": {"a": 5.249, "b": 7.498, "c": 15.748}, "sites": [["Rb", "2a", 0, 0, 0], ["Rb", "8l", 0, 0.2571, 0.375], ["O", "2b", 0, 0.5, 0.5], ["Br", "2d", 0.5, 0, 0.5], ["Cl", "4i", 0, 0, 0.2054]], "relaxed_in": "r²SCAN+rVV10", "starting_structure": "a calculated one from the Alexandria database"}, "values": {"electron_mass_mₑ": 0.44, "electron_masses_by_direction_mₑ": {"along a": 0.41, "along b": 0.44, "along c": 0.47}, "electron_density_of_states_mass_mₑ": 0.43, "effective_density_of_conduction_states_at_300_K_per_cm3": 7.1e+18, "conduction_bottom_at": "Γ", "distance_to_the_next_conduction_band_eV": 1.63, "hole_mass_mₑ": 1.3, "hole_masses_by_direction_mₑ": {"along a": 0.44, "along c": "over 50", "along b": "over 50"}, "hole_density_of_states_mass_mₑ": 6.7, "effective_density_of_valence_states_at_300_K_per_cm3": 4.4e+20, "valence_top_at": "Γ", "distance_to_the_next_valence_band_eV": 0.64}, "ground_state": {"method": "r²SCAN+rVV10", "program": "dft", "energy_above_hull_meV_per_atom": 32, "magnetic_order": "none"}, "notes_on_the_results": {"notes": ["Holes, whose edge lies at Γ: 0.44 mₑ along a, 560 along c and 1900 along b, with a harmonic mean of 1.31. Their density-of-states mass, with all bands and valleys, is 6.73 mₑ. At the edge's own wavevector, the next band lies 0.75 eV lower. Among the states within 0.1 eV of the edge, that vertical distance falls to about 0.64 eV.", "The gap of these bands, 1.00 eV, is well under HSE06's with spin–orbit coupling, 1.93, so their edges may be other states than the real ones, or have other shapes.", "The remaining notes are on the crystal's structure and ground state.", "At its size, the gap in r²SCAN+rVV10 is typically 20 to 40% too narrow, by our tests, and can be under half the real one."], "on_the_method": {"known_error": "These bands' gap is far from HSE06's, which our tests don't cover, and a light band's mass can then be off by a factor of two or more."}}, "run_times": {"this_property": ["r²SCAN+rVV10 single point with band energies, 5 runs (9 atoms, 72 k-points): from 9 s (bands at 119 k-points) to 20 s (bands at 40 k-points) on 16 vCPUs (Intel Xeon), summing to 75 s.", "BoltzTraP2, band interpolation and Boltzmann transport (9 atoms, 2 bands, 382 irreducible k-points): 3 s on 4 vCPUs (AMD EPYC).", "Together these used 20 vCPU-minutes."]}}